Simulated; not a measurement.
{"formula": "C16H12FeN6S4", "space_group": "P2_1/c", "property": "lattice thermal conductivity", "of": {"temperature_K": 300}, "method": {"name": "the phonons' Boltzmann equation with three-phonon, four-phonon and isotope scattering but none by electrons or spins, and wave-like tunnelling between branches, on forces from r²SCAN+rVV10", "program": "The DFT code, phono3py 4.13 and FourPhonon 1.3, with our own scripts for the force constants", "known_error": "In our tests near 300 K, some in PBEsol, crystals that were too anharmonic for this method or had imaginary modes came out at 0.3 to 4 times the measured value."}, "notes": ["The forces are those of the ferromagnetic state that was calculated, at 0 K. Heat that the spins carry is left out, and so is their scattering of phonons. That scattering would lower the lattice's part, above all where the spins are disordered. In r²SCAN+rVV10 the crystal has no gap, or one of under 0.1 eV. Heat that electrons carry, which is most of a good metal's, is left out, and so is their scattering of phonons. In our test, InAs, InSb and black phosphorus, whose calculated gaps are under 0.1 eV, came within 13% of their measured conductivities. Cu, TiC and θ-TaN came within 15% of the lattice's part in published calculations that have that scattering, but W was 4 times as high. Al was about 2 to 3.5 times as high as published even without it. TiN, HfN, TaC and NbC, which were checked for their high values, were 4 to 9 times as high as published lattice parts.", "An element's sites are numbered in the order in which the structure lists them.", "The supercells' electrons are smeared by 0.2 eV, which weakens any anomaly that comes from the Fermi surface.", "Wavevectors q are in the reciprocal axes of the conventional cell.", "The remaining notes are on the crystal's structure and ground state.", "Without a U, r²SCAN+rVV10 can turn an insulating salt or complex with moments into a metal.", "r²SCAN+rVV10 can give a metal moments that are too large, or that the real one lacks, and can choose the wrong order."], "caution": "Some of these results are doubtful; see the notes after them.", "values": {"conductivity_W_per_m_K": null}, "structure": {"cell": {"a": 5.685, "b": 11.317, "c": 14.687, "beta": 94.76}, "sites": [["Fe", "2a", 0, 0, 0], ["C", "4e", 0.0476, 0.0221, 0.5404], ["C", "4e", 0.0761, 0.6605, 0.6807], ["C", "4e", 0.2571, 0.5219, 0.0909], ["C", "4e", 0.3274, 0.0293, 0.6762], ["C", "4e", 0.396, 0.6153, 0.061], ["C", "4e", 0.41, 0.153, 0.3852], ["C", "4e", 0.4776, 0.6227, 0.4451], ["C", "4e", 0.4795, 0.0127, 0.2719], ["N", "4e", 0.0285, 0.5942, 0.6201], ["N", "4e", 0.2883, 0.5897, 0.4588], ["N", "4e", 0.3516, 0.1015, 0.3037], ["H", "4e", 0.0369, 0.5955, 0.9276], ["H", "4e", 0.2094, 0.1342, 0.2639], ["H", "4e", 0.2271, 0.1018, 0.7015], ["H", "4e", 0.354, 0.6593, -0.0037], ["H", "4e", 0.2965, 0.2237, 0.405], ["H", "4e", 0.421, 0.5204, 0.7049], ["S", "4e", 0.1429, 0.7485, 0.766], ["S", "4e", 0.2599, 0.1689, 0.0752]], "relaxed_in": "r²SCAN+rVV10", "starting_structure": "a measured one from the Crystallography Open Database"}, "ground_state": {"method": "r²SCAN+rVV10", "program": "dft", "energy_above_hull_meV_per_atom": 243, "magnetic_order": "ferromagnetic", "kind_of_order_is_decided_in_this_method": false}, "notes_on_the_results": {"notes": ["The conductivity isn't settled, since the calculation gives its phonons a mean width of 21.5% of their frequencies, counting none as over 100%, which is too wide for the method, whose limit is 8%. That width may be the method's error, since the crystal has stiff bonds, with phonons up to 3291 cm⁻¹, and where such bonds swing, as in a molecular ion, this method can overstate four-phonon scattering. Without four-phonon scattering, whose calculated rates are unsure once they are so high, the mean width would be 3.4%. The fitted force constants give no imaginary phonon.", "Much of the heat would pass by tunnelling between modes, which this method overestimates in a crystal of weakly bound layers, chains or molecules. The solution itself came to 1.57 W/(m K), as a mean over directions. That and the figures below may be far off, and count as no values. In our tests, crystals that were too anharmonic mostly came out at 0.4 to 0.9 times their measured conductivities, but CuI at 4 times. The force constants were fitted to the forces in 70 randomly displaced supercells, without the long-range forces of Born charges, which need a gap.", "By direction, the solution came to 1.41 W/(m K) along a, 1.51 along b and 1.77 along c, and its principal values are 1.37, 1.51 and 1.83. The lowest lies 16° from a. The lowest isn't settled, since much of it is tunnelling between modes, which this method overestimates across weakly bound layers or chains. The middle principal value, 1.51, may be too high, since 97% of it is tunnelling between modes, which this method overestimates across weakly bound chains or molecules.", "The heat capacity is 1.57 MJ/(m³ K). In displacements as large as classical thermal motion's, the cubic forces are 14% of the harmonic ones. The strongest bonds set that figure, which says little of a loosely held atom. Over all the modes, most of which carry little heat, the phonons' widths are on average 21.5% of their frequencies, and would be 3.4% without four-phonon scattering. Four-phonon collisions make 50% of the scattering of those that carry the heat.", "Half of the heat is carried by phonons below 30 cm⁻¹, and nine tenths below 133, in a spectrum that reaches 3291 and whose widest gap runs from 2128 to 3129. Half is carried by free paths of over 2.6 nm, in modes that hold 0.62% of the heat capacity. Half is carried by phonons that are faster than 1.7 km/s, and half by those that live longer than 1.6 ps. These medians follow whichever modes still carry the heat, so more scattering can raise them.", "By frequency, in steps of 20 cm⁻¹ from zero, the shares of the heat are 14, 47, 13, 9, 3, 3, 1, 2, 2 and 2%, with 3% above 200. By branch, counted from the lowest at each wavevector, the first 6 carry 22, 26, 9, 6, 4 and 3%, and the other 228 together 31%.", "These are the 8 modes with the largest shares of the heat on this mesh of 45 wavevectors, each with its number of equivalent wavevectors, its frequency, speed and lifetime, and their joint share: branch 2 at q = (1/5, 0, 0), ×2, 28 cm⁻¹, 2.3 km/s, 3.9 ps, 9.8%; branch 3 at q = (0, 0, 1/3), ×2, 25 cm⁻¹, 2.9 km/s, 3.0 ps, 6.8%; branch 2 at q = (0, 0, 1/3), ×2, 18 cm⁻¹, 2.4 km/s, 4.0 ps, 6.5%; branch 1 at q = (0, 1/3, 1/3), ×4, 19 cm⁻¹, 1.8 km/s, 2.9 ps, 6.2%; branch 1 at q = (1/5, 0, 0), ×2, 25 cm⁻¹, 1.7 km/s, 4.1 ps, 5.9%; branch 2 at q = (0, 1/3, 0), ×2, 23 cm⁻¹, 2.2 km/s, 1.7 ps, 3.5%; branch 1 at q = (1/5, 1/3, −1/3), ×4, 23 cm⁻¹, 1.5 km/s, 2.2 ps, 3.2%; branch 5 at q = (1/5, 1/3, 1/3), ×4, 40 cm⁻¹, 1.7 km/s, 1.6 ps, 2.6%. The modes nearest Γ also stand for the longer waves that the mesh misses, so their shares, and those of the lowest frequencies, depend on the mesh. The four-phonon rates are sampled at random, so the lifetime and share of a mode that is scattered mostly that way can be far off.", "It would be 12% higher without four-phonon scattering, the same with one isotope of each element, and the same by relaxation times, which treat every collision as resisting the flow. Tunnelling between modes gives 94% of it, or 1.5 W/(m K), which is left out of the shares of the heat above. In grains of 100 nm, whose walls scatter every phonon, it is 1.57 W/(m K), or 100% as much. That includes 1.5 W/(m K) of tunnelling, which was calculated again with the walls' scattering added to the modes' widths. Of the heat in those grains, tunnelling aside, half is carried below 31 cm⁻¹ and nine tenths below 139, and the lowest three branches carry 55%. Tunnelling isn't calculated again for the mean values without four-phonon scattering and with one isotope of each element, but is held at 1.5 W/(m K).", "By the fitted force constants, the lowest optical mode at Γ is 33 cm⁻¹, moving the atoms mostly along a, with 31% of its kinetic energy on S (25% on S2), 25% on Fe, 22% on N (12% on N2) and 21% on C; and the lowest mode of the waves that double the cell, at q = (0, 0, 1/2), is 23 cm⁻¹, with 38% of its kinetic energy on C, 28% on S (15% on S2 and 13% on S1), 19% on N and 13% on Fe. Under 40 cm⁻¹ the fit can be off by tens of cm⁻¹, and can hide a weak instability. A mode can be low because its atoms are heavy, so these shares needn't show which atom is held most loosely.", "At 300 K its phonons are strongly damped. Heat then also shifts their frequencies, which is left out, and can change the value by a third or more. The widths and the four-phonon share may be too high, and the conductivity too low, since the crystal has stiff bonds, with phonons up to 3291 cm⁻¹, and where such bonds swing, as in a molecular ion, this method can overstate four-phonon scattering. Hydrogen's zero-point motion is large, and its effect on the force constants is left out. In our test, r²SCAN gave LiH 1.5 times its measured conductivity, and NaH 3 times a pressed pellet's.", "In its harmonic spectrum, by frozen waves, a mode at Γ or on the zone's boundary is too soft, beside the calculation's noise, to be sure of its frequency or that it's real.", "The remaining notes are on the crystal's structure and ground state.", "The magnetic order is undecided, since the lowest states are too close to rank with confidence.", "The ground state's Fermi level lies about 0.4 eV above a gap of about 0.8 eV, with 2 electrons between them for every 78 atoms, and about 1.0 eV below a gap of about 0.6 eV, with 8 holes between them for every 78 atoms."]}, "run_times": {"this_property": ["Drawing of randomly displaced supercells: 15 s on 4 vCPUs (AMD EPYC).", "r²SCAN+rVV10 single point, 74 runs (spin-polarised): from 90 s (234 atoms, 2×2×2 k-mesh) to 28 min (390 atoms, 12 k-points) on 16 vCPUs, summing to 13 h.", "phono3py and FourPhonon, phonon Boltzmann transport with three-phonon scattering and randomly sampled four-phonon processes, after a fit of force constants to given forces (78 atoms, 45 three-phonon q-points): 53 min on 16 vCPUs (Intel Xeon).", "Together these used 225 vCPU-hours."]}}